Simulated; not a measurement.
{"formula": "BaBiO3", "space_group": "C2/m", "property": "core-level shift in X-ray photoemission", "of": {"line": "O 1s", "reference": "IrO₂, in space group 136"}, "method": {"name": "r²SCAN without spin–orbit coupling, with a core electron taken out of one atom in a supercell of 40 atoms, and the valence electrons relaxed (ΔSCF). Our own script subtracts the reference crystal's result", "program": "VASP 6.6.1, with our DFT code and pydefect 0.10.1 for a charged supercell's images", "known_error": "In our tests on 16 lines of oxides with a gap, 11 shifts were 0.4 to 1.5 eV above the measured ones, by 1.1 on average, and the others, which were Ti's and those of the narrow-gap Bi₂O₂Se, were up to 0.8 below them."}, "notes": ["The hole leaves the supercell charged. The screening part includes a correction of +0.28 eV for its periodic images, with the electrons' permittivity of 8.1 to 8.8 that our DFT code gives in r²SCAN.", "Counted from the valence band's top, as the known error's measurements of such crystals are too, a shift tells as much of that top as of the atom's charge. Counted from the Fermi level, as most spectra are, the line would lie higher by up to that top's real distance from the conduction band. The top is r²SCAN's, whose error differs between kinds of state, so a small shift between two crystals with unlike tops may be the functional's.", "The sites of O are numbered as the structure lists them, and a value without a site is the mean over its atoms.", "A positive shift is a higher binding energy than the reference's. The initial-state part is from the level's depth in the ground state, and the screening part is positive where the hole is screened less well than in the reference. Satellites, vibrations and surfaces are left out.", "The level's depth is from the crystal's own cell, and the screening part from two runs of the supercell with the same settings, with the hole and without. There the hole's atom is a species of its own, and the others may have softer PAW files.", "The reference was calculated at its measured structure."], "caution": "The crystal's structure or ground state is in some doubt; see the notes after the results.", "values": {"binding_energy_from_the_valence_band_top_eV": 528.46, "binding_energy_shift_eV": -1.54, "initial_state_part_eV": -2.15, "screening_part_eV": 0.61, "binding_energy_from_the_valence_band_top_by_site_eV": {"O1": 528.43, "O2": 528.48}, "binding_energy_shift_by_site_eV": {"O1": -1.57, "O2": -1.52}, "initial_state_part_by_site_eV": {"O1": -2.18, "O2": -2.13}, "screening_part_by_site_eV": {"O1": 0.61, "O2": 0.61}, "counted_from": "the valence band's top", "reference_counted_from": "the Fermi level"}, "structure": {"cell": {"a": 10.641, "b": 6.15, "c": 6.207, "beta": 125.33}, "sites": [["Ba", "4i", 0.2489, 0, 0.7425], ["Bi", "2a", 0, 0, 0], ["Bi", "2d", 0, 0.5, 0.5], ["O", "4i", 0.2606, 0, 0.1886], ["O", "8j", 0.0396, 0.2577, 0.3011]], "relaxed_in": "r²SCAN", "starting_structure": "a measured one from the Crystallography Open Database"}, "ground_state": {"method": "r²SCAN", "program": "our DFT code", "energy_above_hull_meV_per_atom": 0, "magnetic_order": "none"}, "notes_on_the_results": {"notes": ["In r²SCAN, whose gaps are usually too narrow, the hole at O1 and O2 pulls an empty level down to the valence band, and 0.2 electrons fall into it. That makes the energy less sure than usual. If a real hole does so too, its line has satellites, and this is the energy of its best screened part.", "The remaining notes are on the crystal's structure and ground state.", "In r²SCAN, a gap as narrow as this crystal's is often half the real one, or less."]}, "run_times": {"this_property": ["Our DFT code, r²SCAN DFPT permittivity and Born charges with their ground state (10 atoms, 192 k-points, 726-point k-mesh for the density and further k-points of its own for the field's response): 1.8 min on 16 vCPUs (AMD EPYC).", "pydefect, image-charge correction: 2 s on 4 vCPUs (AMD EPYC).", "Its runs, timed or not, include those on its reference."]}}